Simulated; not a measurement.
{"formula": "Cs2BeHfTe4", "space_group": "Fddd", "property": "Bader charges", "method": {"name": "r²SCAN+rVV10, with Bader's analysis of the density", "program": "our DFT code", "known_error": "In our tests on over 100 crystals, our DFT code's and VASP's mean charges of an element differed by 0.01 e in the median, and by about 0.3 e at most, in perchlorates, where our DFT code's match a calculation with all the electrons."}, "notes": ["A Bader charge is not an oxidation state: in a salt it's usually smaller, and in an alloy it also counts how the atoms share the space.", "Our own script averages the atoms' charges, and gives any maximum of the density on a bond between two like atoms of a non-metal or metalloid to those atoms.", "The values leave out spin–orbit coupling.", "The remaining notes are on the crystal's structure and ground state.", "The gap in r²SCAN+rVV10 is typically 20 to 30% too narrow, by our tests."], "structure": {"origin_choice": 2, "cell": {"a": 6.284, "b": 15.083, "c": 27.156}, "sites": [["Cs", "16g", 0.125, 0.125, 0.4468], ["Be", "8a", 0.125, 0.125, 0.125], ["Hf", "8b", 0.125, 0.125, 0.625], ["Te", "32h", 0.1026, 0.2778, 0.3207]], "relaxed_in": "r²SCAN+rVV10", "starting_structure": "a calculated one from the Alexandria database"}, "values": {"mean_charges_e": {"Cs": 0.8, "Be": 1.52, "Hf": 1.71, "Te": -1.21}, "mean_basin_volumes_Å3": {"Cs": 41.7, "Be": 3.4, "Hf": 17.5, "Te": 54.0}}, "ground_state": {"method": "r²SCAN+rVV10", "program": "our DFT code", "energy_above_hull_meV_per_atom": 32, "magnetic_order": "none"}, "run_times": {"this_property": ["Our DFT code, r²SCAN+rVV10 single point with Bader charges (16 atoms, 81 k-points): 45 s on 16 vCPUs (Intel Xeon)."]}}